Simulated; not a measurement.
{"formula": "SrMgAg", "space_group": "P-62m", "property": "plasma frequency and Fermi velocity", "method": {"name": "r²SCAN", "program": "The DFT code and BoltzTraP2 26.3.1", "known_error": "In our tests on 28 metals, its plasma frequencies missed the measured ones by 13% in the median and were mostly too high, most of all in the magnets Fe and FeSn, at 1.7 and 2.6 times the measured."}, "notes": ["BoltzTraP2 interpolated the bands from 2958 irreducible k-points. The sums over the Fermi surface are at 300 K, without spin–orbit coupling. The plasma frequency is Drude's, unscreened. All electrons are taken to have one mean free path λ, which isn't calculated. Correlations that make electrons heavier are left out."], "caution": "The crystal's structure or ground state is in some doubt; see the notes after the results.", "structure": {"cell": {"a": 8.023, "c": 4.527}, "sites": [["Sr", "3f", 0.4136, 0, 0], ["Mg", "3g", 0.7667, 0, 0.5], ["Ag", "1a", 0, 0, 0], ["Ag", "2d", "1/3", "2/3", 0.5]], "relaxed_in": "r²SCAN", "starting_structure": "a calculated one from the Alexandria database"}, "values": {"plasma_frequency_eV": 3.98, "rms_fermi_velocity_1e5_m_per_s": 5.17, "resistivity_times_mean_free_path_1e-16_ohm_m2": 18.0, "lowest_plasma_frequency_eV": 3.69, "highest_plasma_frequency_eV": 4.52, "resistivity_times_mean_free_path_along_best_axis_1e-16_ohm_m2": 14.9, "resistivity_times_mean_free_path_along_worst_axis_1e-16_ohm_m2": 20.2}, "ground_state": {"method": "r²SCAN", "program": "dft", "energy_above_hull_meV_per_atom": 10, "magnetic_order": "none"}, "notes_on_the_results": {"notes": ["The plasma frequency is 3.69 eV in the ab plane and 4.52 along c, with a root mean square of 3.98. On their own k-mesh, these sums have 0.64 states per eV and atom at the Fermi level.", "The resistivity times λ is 20.2 × 10⁻¹⁶ Ω m² in the ab plane and 14.9 along c, with a harmonic mean of 18.0.", "The remaining notes are on the crystal's structure and ground state.", "The crystal lies 10 meV per atom above another structure of this formula, one from OQMD in space group Pnma."]}, "run_times": {"this_property": ["r²SCAN single point with band energies, 2 runs (9 atoms, 225 k-points): 27 s (bands at 42 k-points) and 32 s (bands at 80 k-points) on 4 vCPUs (AMD EPYC).", "r²SCAN single point with band energies, 11 runs (9 atoms, 225 k-points): from 14 s (bands at 209 k-points) to 55 s (bands at 986 k-points) on 16 vCPUs (AMD EPYC), summing to 5.2 min.", "BoltzTraP2, band interpolation and Boltzmann transport, 6 runs (9 atoms, 7 bands): from 4 s (42 irreducible k-points) to 89 s (2,958 irreducible k-points) on 4 vCPUs (AMD EPYC), summing to 2.1 min.", "Together these used 95 vCPU-minutes."]}}